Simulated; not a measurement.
{"material": "Pmmn Cu₃Sn(100) on P-62m Pd₂Si(11-21)", "family": "joints between two conductors", "design": {"substrate": "Pd2Si", "film": "Cu3Sn", "fit": 1}, "method": "One abrupt interface between two stoichiometric slabs in vacuum, at 0 K, with the film strained to the substrate. Indices are on the axes of each space group's standard setting. Each crystal was relaxed beforehand in r²SCAN+rVV10 in VASP. The learned potential PET-MAD ranked its faces and endings, and with D3 chose the arrangement, and but for magnetic metals and some other magnets set the film's thinning and inner displacements and each slab's far face, which DFT holds as they are. r²SCAN+rVV10 in our DFT code (PAW, 480 eV, dipole correction) relaxed up to 6 Å on each side of the interface, and the same atoms of each slab alone, for up to three pairs of endings. The values are those of the pair with the highest work of separation less the cost of its two cuts, which is the potential's less what the bare slabs gain in DFT.", "check_against_measurements": {"summary": "The works were compared with published values for 30 pairs. The 6 pairs of solid elements, whose values rest on estimated surface energies, were 0.27 J/m² off (root mean square), but the 24 of a metal on a carbide, nitride or boride, mostly measured as liquid drops and then raised by 28% (the median by which the solid metals' calculated surface energies exceed their liquids' measured surface tensions), were 1.3 J/m² too high on average, and their differences hardly beat predicting none (1.15 against 1.26 J/m²). The work functions of 41 faces, nearly all of elements, were 0.31 eV off, and 0.11 eV too low on average. Works between other compounds, and the distance, are unchecked. About a fifth of the library was added after this comparison: most of its magnets, ordered alloys and semimetals, every crystal of over 24 atoms, and those with Pr, Nd or a noble gas.", "properties": {"work of separation": {"bar": "missed, with an error in a change of 1.18 J/m², against a bar of 0.45 and 1.44 for predicting no change", "least_change_taken_as_resolved": "1.45 J/m²"}, "contact potential": {"bar": "missed, with an error in a change of 0.41 eV, against a bar of 0.30 and 0.82 for predicting no change", "least_change_taken_as_resolved": "0.45 eV"}}}, "warnings": ["Nothing tests how far the two crystals would react in time, or whether this interface could be grown. Other faces, endings or oxygen contents can give very different values."], "substrate": {"formula": "Pd2Si", "space_group": "P-62m", "lattice_lengths_A": [6.466, 6.466, 3.492], "face": "(11-21)", "cells_in_the_ending": 1, "outer_planes_before_relaxing": "Pd₂Si₂, Pd₃ at 0.6 Å, PdSi at 1.2 Å, Pd₂Si₂ at 2.5 Å", "on_the_relaxed_bare_face": "each element's outermost atom lies at a depth of 0.0 Å for Si and 0.0 Å for Pd", "bare_work_function_eV": 5.08}, "film": {"formula": "Cu3Sn", "space_group": "Pmmn", "lattice_lengths_A": [4.282, 5.459, 4.757], "face": "(100)", "cells_in_the_ending": 1, "outer_planes_before_relaxing": "Cu₃Sn, Cu₃Sn at 2.1 Å", "on_the_relaxed_bare_face": "each element's outermost atom lies at a depth of 0.0 Å for Sn and 0.3 Å for Cu", "note": "The lattice lengths are the unstrained crystal's, and the bare levels the strained film's.", "bare_work_function_eV": 4.72}, "fit": "2 cells of Cu₃Sn(100) on 1 of Pd₂Si(11-21), with [01-1] along [1-213], in 53.3 Å² and 93 atoms; the film is strained by +2.6% and +0.0% in the plane and −1.0% along its normal", "values": {"work_of_separation_J_per_m2": 2.68, "shortest_distance_across_A": 2.34, "contact_potential_eV": -0.36}, "standard_errors": {}, "definitions": {"work_of_separation_J_per_m2": "The energy to part the interface into two relaxed slabs, with the film still strained.", "shortest_distance_across_A": "The shortest distance between an atom of the substrate and one of the film.", "contact_potential_eV": "The film's work function less the substrate's, on the bare faces that join."}, "search": ["the learned potential PET-MAD, with D3's dispersion, relaxed 32 placings, and has a work of separation of 2.95 J/m² for this one", "Pd₂Si ends, before relaxing and in one cell of its face, in Pd₂Si₂, Pd₃ at 0.6 Å, PdSi at 1.2 Å, Pd₂Si₂ at 2.5 Å", "Cu₃Sn ends, before relaxing and in one cell of its face, in Cu₃Sn, Cu₃Sn at 2.1 Å"], "other_endings": [], "bonding": "shortest distance across 2.34 Å (Cu–Si, the film's atom first); contacts within 1.17 times their covalent radii and 0.7 Å of both atoms' shortest: Cu–Si 7.5 per nm² at 2.34–2.46 Å, Cu–Pd 22.5 per nm² at 2.60–2.96 Å, Sn–Pd 7.5 per nm² at 2.75–2.86 Å", "structure": {"cell_A": [[7.348, 0.0, 0.0], [1.185, 7.252, 0.0], [0.0, 0.0, 38.4]], "symbols": "Si Pd Pd Pd Pd Pd Pd Si Si Si Pd Pd Pd Pd Pd Pd Si Si Si Pd Pd Pd Pd Pd Pd Si Si Si Pd Pd Pd Pd Pd Pd Si Si Si Pd Pd Pd Pd Pd Pd Si Si Cu Cu Cu Sn Cu Cu Cu Sn Cu Cu Cu Sn Cu Cu Cu Sn Cu Cu Cu Sn Cu Cu Cu Sn Cu Cu Cu Sn Cu Cu Cu Sn Cu Cu Cu Sn Cu Cu Cu Sn Cu Cu Cu Sn Cu Cu Cu Sn", "substrate_atoms": 45, "positions_from_the_learned_potential_A": [[1.78, 6.55, 7.7], [3.29, 4.77, 7.68], [5.07, 2.7, 8.18], [0.49, 1.67, 8.12], [6.81, 7.05, 8.12], [8.03, 4.5, 8.68], [2.8, 0.05, 8.68], [5.47, 5.14, 8.62], [2.59, 2.69, 8.61], [6.16, 1.41, 9.87], [1.56, 6.81, 10.1], [3.36, 4.68, 10.46], [6.07, 3.8, 10.54], [3.81, 1.87, 10.54], [6.18, 6.57, 10.86], [1.06, 2.21, 10.86], [3.67, 7.22, 11.16], [0.82, 4.8, 11.16], [4.5, 3.35, 12.32], [6.1, 1.47, 12.35], [1.73, 6.62, 12.82], [4.43, 5.73, 12.87], [2.17, 3.81, 12.87], [3.42, 1.27, 13.29], [6.73, 4.08, 13.3], [0.85, 1.87, 13.42], [6.55, 6.72, 13.42], [2.8, 5.34, 14.65], [4.37, 3.5, 14.83], [6.18, 1.37, 15.18], [1.53, 0.46, 15.23], [7.83, 5.81, 15.23], [1.61, 3.24, 15.53], [5.07, 6.18, 15.54], [6.52, 3.81, 15.86], [3.71, 1.43, 15.86], [1.21, 7.2, 17.13], [2.79, 5.32, 17.11], [4.61, 3.25, 17.67], [7.3, 2.28, 17.66], [5.1, 0.43, 17.66], [7.36, 5.06, 17.85], [2.33, 0.75, 17.86], [5.01, 5.71, 17.97], [2.11, 3.18, 17.96], [4.63, 3.22, 30.37], [4.39, 5.82, 30.4], [5.19, 0.25, 30.4], [6.91, 4.86, 30.72], [4.89, 7.24, 28.34], [5.37, 4.62, 28.37], [7.39, 6.34, 28.37], [2.72, 5.47, 28.38], [4.65, 3.19, 26.29], [4.35, 5.76, 26.27], [5.25, 0.28, 26.26], [6.92, 4.85, 26.22], [4.96, 7.12, 24.16], [5.25, 4.57, 24.15], [7.45, 6.45, 24.17], [2.69, 5.5, 24.14], [4.68, 3.15, 22.04], [4.35, 5.7, 22.03], [5.22, 0.31, 22.08], [6.94, 4.86, 22.1], [4.9, 7.14, 19.98], [5.42, 4.56, 19.96], [7.38, 6.48, 20.02], [2.61, 5.59, 19.89], [1.55, 6.85, 30.37], [7.47, 2.19, 30.4], [2.11, 3.88, 30.4], [2.64, 1.23, 30.72], [0.62, 3.61, 28.34], [1.1, 1.0, 28.37], [3.12, 2.71, 28.37], [5.8, 1.84, 28.38], [1.57, 6.82, 26.29], [7.43, 2.13, 26.27], [2.17, 3.91, 26.26], [2.65, 1.22, 26.22], [0.72, 3.52, 24.16], [0.97, 0.96, 24.17], [3.19, 2.82, 24.15], [5.77, 1.88, 24.17], [1.53, 6.87, 22.08], [7.4, 2.17, 22.08], [2.21, 3.89, 22.03], [2.64, 1.19, 22.1], [0.71, 3.59, 19.97], [0.97, 1.04, 20.03], [3.18, 2.66, 19.96], [5.76, 1.88, 19.9]], "relaxed_positions_A": [[1.78, 6.55, 7.7], [3.29, 4.77, 7.68], [5.07, 2.7, 8.18], [0.49, 1.67, 8.12], [6.81, 7.05, 8.12], [8.03, 4.5, 8.68], [2.8, 0.05, 8.68], [5.47, 5.14, 8.62], [2.59, 2.69, 8.61], [6.16, 1.41, 9.87], [1.56, 6.81, 10.1], [3.36, 4.68, 10.46], [6.07, 3.8, 10.54], [3.81, 1.87, 10.54], [6.18, 6.57, 10.86], [1.06, 2.21, 10.86], [3.67, 7.22, 11.16], [0.82, 4.8, 11.16], [4.5, 3.35, 12.32], [6.1, 1.47, 12.35], [1.73, 6.62, 12.82], [4.43, 5.73, 12.87], [2.17, 3.81, 12.87], [3.42, 1.27, 13.31], [6.72, 4.08, 13.31], [0.84, 1.89, 13.44], [6.54, 6.73, 13.44], [2.81, 5.34, 14.65], [4.39, 3.49, 14.83], [6.2, 1.34, 15.2], [1.55, 0.46, 15.24], [7.83, 5.79, 15.23], [1.63, 3.24, 15.56], [5.07, 6.16, 15.56], [6.53, 3.79, 15.87], [3.73, 1.42, 15.88], [1.21, 7.21, 17.11], [2.79, 5.35, 17.12], [4.6, 3.26, 17.67], [7.31, 2.28, 17.68], [5.1, 0.42, 17.68], [7.37, 5.07, 17.88], [2.33, 0.76, 17.89], [5.0, 5.71, 17.99], [2.11, 3.22, 17.99], [4.63, 3.22, 30.45], [4.39, 5.81, 30.48], [5.19, 0.25, 30.48], [6.92, 4.85, 30.8], [4.89, 7.23, 28.42], [5.37, 4.62, 28.45], [7.39, 6.34, 28.45], [2.72, 5.46, 28.46], [4.66, 3.18, 26.37], [4.35, 5.75, 26.35], [5.26, 0.27, 26.34], [6.92, 4.84, 26.3], [4.97, 7.12, 24.22], [5.23, 4.58, 24.21], [7.45, 6.48, 24.23], [2.67, 5.52, 24.19], [4.68, 3.16, 22.08], [4.35, 5.7, 22.06], [5.21, 0.3, 22.12], [6.95, 4.84, 22.14], [4.9, 7.13, 20.0], [5.41, 4.56, 19.99], [7.37, 6.5, 20.07], [2.6, 5.6, 19.94], [1.55, 6.84, 30.45], [7.47, 2.18, 30.48], [2.11, 3.87, 30.48], [2.65, 1.22, 30.8], [0.63, 3.61, 28.42], [1.1, 0.99, 28.45], [3.13, 2.71, 28.45], [5.8, 1.84, 28.46], [1.57, 6.81, 26.37], [7.43, 2.12, 26.35], [2.17, 3.9, 26.34], [2.66, 1.22, 26.3], [0.72, 3.51, 24.22], [0.95, 0.96, 24.24], [3.18, 2.85, 24.21], [5.75, 1.9, 24.23], [1.51, 6.89, 22.11], [7.42, 2.18, 22.12], [2.22, 3.88, 22.06], [2.65, 1.18, 22.15], [0.72, 3.59, 19.99], [0.95, 1.05, 20.07], [3.17, 2.67, 19.99], [5.74, 1.91, 19.92]], "largest_force_eV_per_A": 0.015}, "run_times": ["structure search with the learned potential PET-MAD and D3 (93 atoms): 178 s on 16 vCPUs (AMD EPYC).", "r²SCAN+rVV10 relaxation of a slab in our DFT code, 3 runs (45 to 93 atoms): 24 to 246 s each on 16 vCPUs (AMD EPYC, Intel Xeon).", "r²SCAN+rVV10 single point of a slab in our DFT code, 3 runs (45 to 93 atoms): 54 to 659 s each on 16 vCPUs (AMD EPYC, Intel Xeon)."]}